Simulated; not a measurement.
{"formula": "Th2TlH4", "space_group": "I4/mcm", "property": "orbital make-up of the electronic states", "method": {"name": "r²SCAN, with Löwdin's projections of the states", "program": "our DFT code", "known_error": "In our tests on 61 crystals, our DFT code and VASP agreed within 0.05 eV on a centre and 1 point on a share nine times in ten, but another choice of orbitals often changes a share by 10 to 60% of itself, and typically moves a centre by 0.1 eV, or by 0.3 for an early metal's d and 0.7 for a metal's p."}, "notes": ["Our DFT code projects the states on free atoms' orbitals, made orthogonal by Löwdin's method, and our own script averages over energy, so counts and shares are approximate.", "A shell's centre is the mean energy of the middle 80% of its filled states, over all its element's atoms, and its marks are the means around their 10% and 90% points. Its count includes its share of the bonds, so a formally empty shell has one too.", "Energies are from the Fermi level, and states are counted down to −12 eV, or −17 for Th 6d, Tl 6s and Tl 6p. A shell may have gaps between its marks, so its centre is a mean and needn't be a level. Weight in a distant band can pull a mark far out, and the centre too.", "Densities of states are of both spins, and are converged to about 5%, except beside narrow peaks and in dips. Those at the Fermi level are averaged over about 0.1 eV, so beside a steep edge they take in its tail.", "The rest of the states lies in shells that aren't named, such as most elements' outer s, or in no orbital, as between the atoms. Most metals' empty p shells aren't projected on, so their neighbours' counts and shares take in part of that weight.", "The d shell of Th is wide enough to take in part of the neighbours' states, so its weight in the filled states and at the Fermi level can be too high.", "The f shell of Th is empty in the free atom, so its count is mixed in from other states, and its weight in the filled states and at the Fermi level depends much on the projection.", "These states are calculated without spin–orbit coupling, which would split Th 5f, Th 6d and Tl 6p."], "structure": {"cell": {"a": 7.775, "c": 6.603}, "sites": [["Th", "8h", 0.16, 0.66, 0], ["Tl", "4a", 0, 0, 0.25], ["H", "16l", 0.1278, 0.6278, 0.3497]], "relaxed_in": "r²SCAN", "starting_structure": "a calculated one, made by putting other elements into a structure from the Materials Project or the Crystallography Open Database and relaxing it with the learned potential PET-OMat"}, "values": {"filled_shells": {"Th 6d": {"electrons_per_atom": 2.5, "centre_eV": -3.76, "lower_mark_eV": -6.8, "upper_mark_eV": -0.8}, "Th 5f": {"electrons_per_atom": 0.6, "centre_eV": -2.24, "lower_mark_eV": -5.5, "upper_mark_eV": -0.3}, "Tl 6s": {"electrons_per_atom": 1.2, "centre_eV": -6.92, "lower_mark_eV": -8.4, "upper_mark_eV": -4.5}, "Tl 6p": {"electrons_per_atom": 2.0, "centre_eV": -1.81, "lower_mark_eV": -5.9, "upper_mark_eV": -0.6}, "H 1s": {"electrons_per_atom": 1.0, "centre_eV": -5.16, "lower_mark_eV": -6.8, "upper_mark_eV": -3.2}}, "states_at_the_fermi_level_per_eV_per_atom": 0.19, "mean_states_per_eV_per_atom_in_ranges_from_the_fermi_level": {"−1.5 to 0 eV": 0.33, "−0.3 to 0 eV": 0.21, "0 to 0.3 eV": 0.21, "0 to 1.5 eV": 0.71}, "shares_at_the_fermi_level_percent": {"Th 6d": 41, "Th 5f": 32, "Tl 6p": 18, "H 1s": 3, "Tl 6s": 1, "the rest": 5}, "states_at_the_fermi_level_per_eV_per_atom_of_its_element": {"Th 6d": 0.26, "Th 5f": 0.21, "Tl 6s": 0.019, "Tl 6p": 0.23, "H 1s": 0.011}}, "ground_state": {"method": "r²SCAN", "program": "our DFT code", "energy_above_hull_meV_per_atom": 0, "magnetic_order": "none"}, "notes_on_the_results": {"notes": ["Within 1.5 eV of the Fermi level the density of states, per eV and atom and averaged over about 0.1 eV, is highest (1.46) at +1.45 eV. Within 1.5 eV of the Fermi level it is lowest (0.19) at the Fermi level."]}, "run_times": {"this_property": ["Our DFT code, r²SCAN single point with density of states (14 atoms, 7×7×7 k-mesh, 13×13×13 k-mesh for the density of states): 35 s on 16 vCPUs (Intel Xeon)."]}}